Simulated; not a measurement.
{"kind": "the pinning of a ferroelectric domain wall by a point defect", "material": "AlN", "phase": "wurtzite (P6₃mc), whose non-polar parent has flat hexagonal layers. That phase is assumed, and needn't be the stable one, nor switch in practice", "condition": "on its own relaxed lattice", "wall": "180° wall on (11-20), the armchair inversion boundary", "defect": "Y in place of Al, neutral", "site": "at (0.333, 0.667, 0) of the non-polar parent's cell", "method": "Plane-wave PAW DFT at 0 K, with no applied field and no zero-point energy, in our DFT code, whose builds are named with the runs below. The main method is r²SCAN+rVV10, on whose forces the structures were relaxed. The periodic cell has 240 sites and two walls, and is 23 Å long. Its vectors are held at the clean cell's, midway through a step. The defect repeats every 9.9 Å along the wall, one to 107 Å², and every energy is for that area. One wall was put at 6 places, 1.6 Å apart. At each, the defect began on its own site, wherever the switching had carried that, and its diffusion wasn't searched. Deep in a domain the defect lies 7.0 Å or more from either wall. Each time DFT relaxed it, the learned potential PET-MAD then relaxed 11 shaken copies, and DFT tried the lowest other forms that it found, and those from the wall's other places, if any. A wall's stated distance leaves out any slide or lean of under a fifth of a step. At its lowest place, the host's moves and any empty site count from a clean cell whose wall lies only about there, which can shift them by 0.1 Å or more. A climbing elastic band joins each place to the next. It began on the clean wall's path, and on another too where PET-MAD found a lower one from other orders of the moving rows. The wall was held flat, so that all the rows of atoms in one plane reverse together, and PET-MAD proposed the band's steps. A wall that moves row by row meets lower barriers. The values in r²SCAN, PBEsol, LDA and HSE06 are single points on the main method's structures, stretched to each one's own lattice, which tend to agree better than separate relaxations would. Our DFT code's energies are on a shifted 2×2×1 k-mesh, at a cutoff of 540 eV (510 in HSE06). Its search for lower electronic states was on for each of those points, which were closed shells, without spin.", "numerical_checks": "For 55 cases in AlN, GaN and ZnO, a cell of 1.5 or 2 times the area, with longer columns, changed 54 bindings by 0.012 eV on average (7% of their mean size, and 0.15 eV at most, though some under 0.04 eV rose by half or more), and one by 0.22 eV, or 46% (GaN's N vacancy with a charge of +3, which took another form in the wider cell). But the barrier through the defect, less the clean wall's, fell in 46 of the 47 that have one, on average by about 100% of its mean size, and in nine enough to change its sign. For three defects in PbTiO₃, at 2.25 times the area, those two changes were 27% and 87%. For six at HfO₂'s Pbca wall, at twice the area, they were 7% and 104%, and for a charged vacancy the second changed sign. At another of HfO₂'s (010) walls three bindings fell by 8 to 38%, most for a charged vacancy that had held the wall partway through a step. So barriers, and such bindings, hold only for the cell that is named. Other walls of fluorites, and the niobates, hadn't been compared so. In 16 cases VASP's bindings on the same structures differed by 4% on average. Three times as many shaken copies changed none of 15 defects in AlN, HfO₂ and PbTiO₃ by over 1 meV, but shakes can miss a lower form altogether. Only fluorites can have had such starts, and the method says if they did. ", "series": ["The 180° wall on (11-20), the armchair inversion boundary, in AlN, on its own relaxed lattice, with a defect at (0.333, 0.667, 0) of the non-polar parent's cell, in a supercell of 240 sites, changing the defect"], "lab_check": "No measured barrier or binding energy was found, nor any directly measured wall energy, so those are unchecked. The main method met five of six marks on walls' structure and gap, which were set beforehand. At GaN's (10-10) wall one domain's Ga layers lie 7.5 pm along c from the other's N layers, against a measured 8 ± 1 (7% less), and the wall expands by 4.7 pm, against 0 ± 4, which is the miss (1.7% of the planes' spacing; Labat et al., doi:10.1021/acsnano.5b03857). That plane is lower than (11-20), as is seen. The gap there is unchanged within 0.4%, where luminescence suggests a fall of 0.55% (arXiv:1607.04036). That met its mark only barely, so small changes of a gap shouldn't be trusted. In GaN with 31% Sc, the steps between facing columns are 2% larger for the metals, and 15% smaller for N, than those imaged in a film that its authors modelled at that share (arXiv:2312.08645).", "frame": "The wall lies in the xy plane, with the domain A above it and B below, and a step moves it upwards, so that B grows. From the non-polar parent, A's cations are shifted against its anions towards +x, and B's towards −x, and at a 90° wall both towards +z as well. A row is a line of atoms along x.", "meanings": "The binding energy is how far the lowest of the wall's places lies below the defect deep in the domain that it prefers. It's about zero or negative for a defect that repels the wall. The highest climb is the largest rise from any place to a later one as the wall passes, where steps beyond those calculated are taken to have the clean barrier.", "binding_energy_eV": {"r²SCAN+rVV10": 0.034, "r²SCAN": 0.034, "PBEsol": 0.039, "LDA": 0.04, "HSE06": 0.031}, "energy_deep_in_B_less_that_deep_in_A_eV": {"r²SCAN+rVV10": 0.0, "r²SCAN": 0.0, "PBEsol": 0.0, "LDA": 0.0, "HSE06": 0.0}, "clean_wall's_barrier_eV": {"r²SCAN+rVV10": 2.042, "r²SCAN": 2.048, "PBEsol": 1.873, "LDA": 1.946, "HSE06": 2.017}, "barrier_of_the_step_through_the_defect_upwards_and_downwards_eV": {"r²SCAN+rVV10": [1.841, 1.841], "r²SCAN": [1.854, 1.855], "PBEsol": [1.677, 1.677], "LDA": [1.74, 1.74], "HSE06": [1.823, 1.823]}, "highest_climb_to_pass_the_defect_upwards_and_downwards_eV": {"r²SCAN+rVV10": [2.156, 2.156], "r²SCAN": [2.166, 2.166], "PBEsol": [1.965, 1.966], "LDA": [2.04, 2.04], "HSE06": [2.118, 2.118]}, "agreement": "The methods agree on the sign of the defect's binding energy to the wall, and span 23% of the largest value. The methods agree on the sign of the barrier of the step through the defect, as the mean of its two directions, less the clean wall's, and span 6% of the largest value. The methods agree on the sign of the highest climb to pass the defect, in the harder direction, less the clean wall's barrier, and span 22% of the largest value.", "as_the_wall_passes": {"states": ["defect deep in A", "wall 3.9 Å below the defect", "top of band 1", "wall 2.3 Å below the defect", "top of band 2", "wall 0.8 Å below the defect", "top of band 3", "wall 0.8 Å above the defect", "top of band 4", "wall 2.3 Å above the defect", "top of band 5", "wall 3.9 Å above the defect", "defect deep in B"], "energies_eV": {"r²SCAN+rVV10": [0.0, -0.034, 2.064, 0.053, 2.122, -0.007, 1.834, -0.007, 2.122, 0.053, 2.064, -0.034, 0.0], "r²SCAN": [0.0, -0.034, 2.066, 0.052, 2.132, 0.003, 1.858, 0.003, 2.132, 0.052, 2.066, -0.034, 0.0], "PBEsol": [0.0, -0.026, 1.897, 0.044, 1.926, -0.039, 1.638, -0.039, 1.926, 0.044, 1.897, -0.026, 0.0], "LDA": [0.0, -0.028, 1.971, 0.047, 1.999, -0.04, 1.699, -0.04, 1.999, 0.047, 1.972, -0.028, 0.0], "HSE06": [0.0, -0.031, 2.035, 0.048, 2.087, -0.022, 1.801, -0.022, 2.087, 0.048, 2.035, -0.031, 0.0]}}, "in_r²SCAN+rVV10": {"clean_wall_energy_mJ_per_m2": 299, "single_domain": {"lattice_Å": {"a": 3.104, "c": 4.973}, "change_of_polarisation_as_the_wall_passes_by_Berry_phases_µC_per_cm2": 269.7}, "deep_in_A": {"Y in place of Al": {"distances_to_the_nearest_counter_ions_Å": [2.16, 2.16, 2.16, 2.21, 2.91], "Bader_charge": 1.97}, "furthest_move_of_a_host_atom": "N, by 0.30 Å"}, "deep_in_B": {"Y in place of Al": {"distances_to_the_nearest_counter_ions_Å": [2.16, 2.16, 2.16, 2.21, 2.91], "Bader_charge": 1.97}, "furthest_move_of_a_host_atom": "N, by 0.30 Å"}, "at_the_lowest_of_the_wall's_places": {"Y in place of Al": {"distances_to_the_nearest_counter_ions_Å": [2.16, 2.16, 2.17, 2.21, 2.91], "Bader_charge": 1.97}, "furthest_move_of_a_host_atom": "N, by 0.31 Å"}}, "from_the_last_filled_level_to_the_first_empty_one_on_the_k-mesh_deep_in_A_deep_in_B_and_at_the_lowest_place_eV": {"r²SCAN+rVV10": [5.42, 5.42, 5.4], "HSE06": [6.19, 6.19, 6.17], "with_the_walls_and_no_defect": {"r²SCAN+rVV10": 5.43, "HSE06": 6.19}}, "structure_in_r²SCAN+rVV10": {"about": "The atoms within 3.9 Å of the defect at the lowest of the wall's places, in Å from it.", "atoms": ["Y 0.000 0.000 0.000", "N -0.604 -1.018 1.805", "N -0.602 2.074 0.008", "N -0.615 -1.025 -1.806", "N 2.205 0.007 0.006", "N -2.911 0.007 0.006", "Al -2.459 -0.923 -1.622", "Al -2.459 -0.921 1.629", "Al -2.458 1.875 0.010", "Al 0.056 0.012 -3.161", "Al 0.074 -2.726 -1.616", "Al 0.071 -2.728 1.624", "Al 0.075 2.771 -1.568", "Al 0.072 2.770 1.582", "Al 0.073 -0.010 3.196", "Al 2.634 -0.899 -1.573", "Al 2.633 -0.896 1.582", "Al 2.633 1.822 0.010", "N -0.504 -3.545 0.005", "N -0.495 1.793 -3.075", "N -0.503 1.799 3.113", "N 1.973 -2.673 -1.554", "N 1.983 0.006 -3.086", "N 1.978 -2.675 1.570", "N 1.973 2.702 -1.539", "N 1.979 2.700 1.557", "N 1.979 0.003 3.119"]}, "run_times": ["r²SCAN+rVV10 relaxation of the unit cell in our DFT code, with starts or steps proposed by the learned potential PET-MAD, and its Berry phases (4 atoms): 26 s on 8 vCPUs (AMD EPYC).", "r²SCAN+rVV10 relaxations and elastic bands of a clean wall in our DFT code, with starts or steps proposed by the learned potential PET-MAD (60 atoms): 322 s on 8 vCPUs (AMD EPYC).", "r²SCAN+rVV10 single points in our DFT code, with a search for lower electronic states (60 atoms): 61 s on 8 vCPUs (AMD EPYC).", "r²SCAN+rVV10 relaxations and elastic bands of the clean wall in the defect's cell, in our DFT code, with starts or steps proposed by the learned potential PET-MAD (240 atoms): 3,493 s on 16 vCPUs (AMD EPYC).", "r²SCAN+rVV10 relaxations of the defect with the wall at one place, in our DFT code, with starts or steps proposed by the learned potential PET-MAD, 8 runs (240 atoms): 176 to 248 s each on 16 vCPUs (AMD EPYC).", "r²SCAN+rVV10 relaxations in our DFT code, where the defect's forms at the wall's places differed, from each other's: 8 s on 16 vCPUs (AMD EPYC).", "r²SCAN+rVV10 elastic bands of one step of the wall, in our DFT code, with starts or steps proposed by the learned potential PET-MAD, 5 runs (240 atoms): 1,045 to 1,984 s each on 16 vCPUs (AMD EPYC).", "r²SCAN+rVV10 single points in our DFT code, with a search for lower electronic states, 2 runs (240 atoms): 378 to 1,493 s each on 16 vCPUs (AMD EPYC).", "r²SCAN relaxation of the unit cell in our DFT code, with starts or steps proposed by the learned potential PET-MAD, and its Berry phases (4 atoms): 22 s on 8 vCPUs (AMD EPYC).", "r²SCAN single points in our DFT code, with a search for lower electronic states, 2 runs (240 atoms): 807 to 1,112 s each on 16 vCPUs (AMD EPYC, Intel Xeon).", "PBEsol relaxation of the unit cell in our DFT code, with starts or steps proposed by the learned potential PET-MAD, and its Berry phases (4 atoms): 20 s on 8 vCPUs (AMD EPYC).", "PBEsol single points in our DFT code, with a search for lower electronic states, 2 runs (240 atoms): 165 to 362 s each on 16 vCPUs (AMD EPYC).", "LDA relaxation of the unit cell in our DFT code, with starts or steps proposed by the learned potential PET-MAD, and its Berry phases (4 atoms): 17 s on 8 vCPUs (AMD EPYC).", "LDA single points in our DFT code, with a search for lower electronic states, 2 runs (240 atoms): 189 to 398 s each on 16 vCPUs (AMD EPYC).", "HSE06 relaxation of the unit cell in our DFT code, with starts or steps proposed by the learned potential PET-MAD (4 atoms): 19 s on 8 vCPUs (AMD EPYC).", "HSE06 single points in our DFT code, with a search for lower electronic states (240 atoms): 85 s on one H200.", "HSE06 single points in our DFT code, with a search for lower electronic states (240 atoms): 173 s on one H100."]}